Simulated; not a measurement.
{"formula": "GaMo3S6", "space_group": "Imm2", "property": "spin–orbit splittings at the band edges", "method": {"name": "r²SCAN with spin–orbit coupling", "program": "dft", "known_error": "In our tests on 11 semiconductors with no atom heavier than tellurium, r²SCAN's split-off energies were typically 5% under the measured ones (in Carrier and Wei, arXiv:cond-mat/0403409), while its gaps are usually too narrow, and its spin splittings have had only one test against measurement (Sakano et al., arXiv:1205.3005)."}, "notes": ["The bands, and so the gap, were made self-consistent with spin–orbit coupling, with no atom moved.", "Coordinates of k are in the reciprocal axes of the conventional cell."], "caution": "Some of these results are doubtful; see the notes after them.", "structure": {"cell": {"a": 6.981, "b": 20.948, "c": 9.874}, "sites": [["Ga", "2a", 0, 0, 0], ["Ga", "2b", 0, 0.5, 0.253], ["Ga", "4d", 0, 0.1669, 0.2528], ["Mo", "4c", 0.2995, 0, 0.3609], ["Mo", "4d", 0, 0.1009, 0.6466], ["Mo", "4d", 0, 0.2342, 0.6513], ["Mo", "4d", 0, 0.4296, 0.6549], ["Mo", "8e", 0.2057, 0.1695, 0.8516], ["S", "4c", 0.2297, 0, 0.6194], ["S", "4c", 0.2507, 0, 0.1318], ["S", "4d", 0, 0.0768, 0.3878], ["S", "4d", 0, 0.0856, 0.8755], ["S", "4d", 0, 0.2568, 0.8835], ["S", "4d", 0, 0.2558, 0.3871], ["S", "4d", 0, 0.4095, 0.3883], ["S", "4d", 0, 0.4112, 0.8901], ["S", "8e", 0.2307, 0.3331, 0.6177], ["S", "8e", 0.2339, 0.332, 0.118]], "relaxed_in": "r²SCAN", "starting_structure": "a calculated one from the Materials Project"}, "values": {"r²SCAN_gap_without_the_coupling_eV": 1.07, "r²SCAN_gap_with_the_coupling_eV": 1.03, "valence_top_at": "near k = (0.42, 0.94, 0.03)", "conduction_bottom_at": "zone-boundary point k = (0.5, 0.5, 0)", "valence_spin_splitting_meV": 20, "valence_spin_splitting_coefficient_α_eV_Å": 0.11, "conduction_spin_splitting_meV": 0, "conduction_spin_splitting_coefficient_α_eV_Å": "under 0.05"}, "ground_state": {"method": "r²SCAN", "program": "dft", "energy_above_hull_meV_per_atom": 29, "magnetic_order": "none"}, "notes_on_the_results": {"notes": ["Without the coupling, the valence edge at the zone-boundary point k = (0.5, 0.5, 0) has three levels within 71 meV. With it, the second pair of levels there lies 58 meV lower than the first, and the third 104 meV lower. The closest fit to one threefold level has a split-off energy of 66 meV, with the reverse of the coupling's sign in p orbitals. That doesn't count as a value, since without the coupling another level lies only 15 meV beyond them, and may be among those pairs.", "Without the coupling, the conduction edge isn't a threefold level that lies clear of the other bands, so it gets no split-off energy.", "Spins at the valence edge: the band's two branches lie 20 meV apart. The edge lies 0.154 Å⁻¹ from the zone-boundary point k = (0.5, 0.5, 0), where time reversal makes them meet, and 4.2 meV higher than the band there. Near that point they part by 2αk, with a linear coefficient α of 0.11 eV Å across [1 3 0] and next to nothing along it. The edge's offset is partly in a direction with less splitting, and parts the levels only as 0.088 Å⁻¹ would at the largest α. The spins keep mostly to one axis, along [1 −2 0]. Their component along it makes up 100% of their squared length, with each direction of k weighted by its splitting squared. But the spin–orbit field that splits the branches keeps less to one axis than the spins do, since they follow it more fully along some axes than along others. The field's share, which is the largest α² over the sum of α² along α's three principal axes, is 56%, and counts as the overall share. Rashba's pattern makes up 45% of the spins' squared length, with the same weights.", "Spins at the conduction edge: the band's two branches lie within 1 meV of each other. Near the zone-boundary point k = (0.5, 0.5, 0) they have no splitting that is linear in k, or one with a coefficient under 0.05 eV Å. The fit gives about 0.037, which is too small to be resolved here.", "The remaining notes are on the crystal's structure and ground state.", "At its size, the gap in r²SCAN is typically 20 to 40% too narrow, by our tests, and can be under half the real one."]}, "run_times": {"this_property": ["r²SCAN+SOC single point with band energies (40 atoms, 16 k-points, with a search for the band edges over many further k-points): 7.1 min on 16 vCPUs (Intel Xeon)."]}}